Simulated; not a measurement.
{"formula": "Na2YWO4(PO4)", "space_group": "Ibca", "property": "electric field gradients and quadrupole couplings", "method": {"name": "r²SCAN", "program": "dft", "known_error": "In our tests on 74 crystals, 83 quadrupole couplings of various elements lay typically 10% from the measured ones, and within 25% four times in five, though small ones can be far off."}, "notes": ["The gradients are for atoms at rest. Vzz is the tensor's principal value of largest size. A coupling is the size of eQVzz/h, for the isotope's tabulated quadrupole moment Q (Stone, IAEA, INDC(NDS)-0833, 2021). A site's number counts its element's sites in the structure's order.", "Spin–orbit coupling is left out, which can move the gradients at and beside W. In our tests it moved some heavy elements' by next to nothing, and Bi's in Bi₂Se₃ by over half.", "We haven't compared a gradient at W with measurement, so the known error doesn't cover it.", "The remaining notes are on the crystal's structure and ground state.", "In a wide-gap oxide of Ti, V, Nb, Ta, Mo or W, the gap in r²SCAN is typically 0 to 15% below the measured edge of absorption, by our tests."], "caution": "Some of these results are doubtful; see the notes after them.", "structure": {"cell": {"a": 6.891, "b": 12.118, "c": 17.95}, "sites": [["Na", "16f", 0.0068, 0.0506, 0.1545], ["Y", "8d", 0.25, 0.3215, 0], ["W", "8e", 0, 0.25, 0.3213], ["P", "8d", 0.25, 0.0686, 0], ["O", "16f", 0.0399, 0.1298, 0.7675], ["O", "16f", 0.075, 0.1476, 0.0071], ["O", "16f", 0.2095, 0.2266, 0.3782], ["O", "16f", 0.2392, 0.0069, 0.5685]], "relaxed_in": "r²SCAN", "starting_structure": "a calculated one from the Materials Project"}, "values": {"sites": {"Na": {"Vzz_1e21_V_per_m2": -1.62, "asymmetry": 0.46, "Vzz_axis": "towards a neighbouring O", "isotope": "23Na", "quadrupole_coupling_size_MHz": 4.08, "highest_NQR_line_MHz": 2.11}, "Y": {"Vzz_1e21_V_per_m2": -2.73, "asymmetry": 0.58}, "W": {"Vzz_1e21_V_per_m2": -11.9, "asymmetry": 0.65}, "P": {"Vzz_1e21_V_per_m2": 1.38, "asymmetry": 0.16}, "O1": {"Vzz_1e21_V_per_m2": 1.2, "asymmetry": 0.28, "isotope": "17O", "quadrupole_coupling_size_MHz": 0.741, "highest_NQR_line_MHz": 0.219}, "O2": {"Vzz_1e21_V_per_m2": 8.18, "asymmetry": 0.17, "isotope": "17O", "quadrupole_coupling_size_MHz": 5.07, "highest_NQR_line_MHz": 1.51}, "O3": {"Vzz_1e21_V_per_m2": -2.38, "asymmetry": 0.95, "isotope": "17O", "quadrupole_coupling_size_MHz": 1.47, "highest_NQR_line_MHz": 0.392}, "O4": {"Vzz_1e21_V_per_m2": 7.54, "asymmetry": 0.18, "isotope": "17O", "quadrupole_coupling_size_MHz": 4.66, "highest_NQR_line_MHz": 1.39}}}, "ground_state": {"method": "r²SCAN", "program": "dft", "energy_above_hull_meV_per_atom": 24, "magnetic_order": "none"}, "notes_on_the_results": {"notes": ["Where the asymmetry is near 1, Vzz's sign and axis say little."]}, "run_times": {"this_property": ["r²SCAN single point with electric field gradients (52 atoms, 72 k-points): 20 s on 16 vCPUs (AMD EPYC)."]}}